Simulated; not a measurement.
{"formula": "Fe2VSe4", "space_group": "C2/m", "property": "relaxed structure and formation energy", "method": {"name": "r²SCAN+rVV10", "program": "dft", "known_error": "On layered crystals in our tests, it missed measured formation enthalpies by 0.08 eV per atom and volumes by 1.9% on average. Its competing phases and elements may have used any of our builds. Put on one zero, their energies agreed within 0.13 meV per atom in nine of ten, but about one magnetic run in fifty ended in another state."}, "notes": ["A learned potential took the relaxation's first steps, and DFT finished it. No distortion of lower symmetry was looked for, except any that an order of spins or orbitals brings, so the crystal may be unstable against one.", "The hull is built from a list of measured and predicted phases of these elements, in the same method. Most of those were relaxed by a learned potential and then loosely by DFT, which in a few left the potential's cell as it was.", "In our tests the cohesive energies of 22 transition metals missed by 0.4 eV per atom on average, and a compound carries its elements' errors in proportion.", "The states at the Fermi level are averaged over about 0.1 eV.", "A label such as Se1 counts that element's sites, in the structure's order.", "A crystal with this formula and space group has been made, but this one began from another, predicted structure, and needn't have the same arrangement of atoms.", "The formation energy is relative to ferromagnetic bcc Fe, bcc V and trigonal Se.", "Without a U, r²SCAN+rVV10 can turn an insulating sulfide or selenide with moments into a metal, as r²SCAN did GaV₄S₈ in our tests, though most such metals had no gap in HSE06 either.", "r²SCAN+rVV10 can give a metal moments that are too large, or that the real one lacks, and can choose the wrong order."], "caution": "Some of these results are doubtful; see the notes after them.", "structure": {"cell": {"a": 13.203, "b": 3.606, "c": 6.497, "beta": 120.01}, "sites": [["Fe", "4i", 0.2482, 0, 0.2106], ["V", "2a", 0, 0, 0], ["Se", "4i", 0.117, 0, 0.7789], ["Se", "4i", 0.369, 0, 0.706]], "relaxed_in": "r²SCAN+rVV10", "before_relaxation": {"source": "a calculated one from the Alexandria database", "space_group": "C2/m", "cell": {"a": 12.732, "b": 3.336, "c": 7.172, "beta": 111.65}, "sites": [["Fe", "4i", 0.2338, 0, 0.1268], ["V", "2a", 0, 0, 0], ["Se", "4i", 0.1162, 0, 0.769], ["Se", "4i", 0.3733, 0, 0.7526]]}}, "values": {"formation_energy_eV_per_atom": -0.555, "energy_above_hull_meV_per_atom": 60, "cohesive_energy_eV_per_atom": 4.21, "band_gap_eV": 0.0, "states_at_fermi_level_per_eV_per_atom": 0.39, "unenhanced_sommerfeld_coefficient_mJ_per_K2_per_mol_of_atoms": 0.91, "density_g_per_cm3": 5.93, "volume_Å3_per_atom": 19.13, "magnetic_order": "antiferromagnetic", "kind_of_order_is_decided_in_this_method": true, "net_moment_μB_per_formula_unit": 0.0, "dimensions_of_bonding": 3, "is_polar": false, "nearest_neighbours_Å": {"Fe–Se": 2.45, "V–Se": 2.57}, "neighbours": {"Fe": "6 Se at 2.45 to 2.79 Å and 1 V at 2.85 Å [FeSe₆ octahedron, uneven bonds, angles 79 to 97°]", "V": "6 Se (4 at 2.57 and 2 at 2.58 Å) and 2 Fe at 2.85 Å [VSe₆ octahedron]", "Se1": "3 Fe (1 at 2.45 and 2 at 2.51 Å) and 1 V at 2.58 Å", "Se2": "2 V at 2.57 Å and 3 Fe (2 at 2.60 and 1 at 2.79 Å)"}, "shortest_distances_of_other_pairs_Å": {"Fe–Fe": 3.3, "V–V": 3.61}, "lowest_mixture_of_other_formulas": [{"formula": "Fe4Se5", "space_group": "P4/n", "share_of_atoms": 0.643, "formation_energy_eV_per_atom": -0.396, "structure_is_from": "our own calculations"}, {"formula": "V5Se8", "space_group": "C2/m", "share_of_atoms": 0.232, "formation_energy_eV_per_atom": -0.987, "structure_is_from": "the Materials Project"}, {"formula": "V3Se4", "space_group": "C2/m", "share_of_atoms": 0.125, "formation_energy_eV_per_atom": -1.055, "structure_is_from": "the Materials Project"}], "energy_above_that_mixture_meV_per_atom": 60}, "notes_on_the_results": {"notes": ["The crystal's relaxation moved far from the starting structure.", "Through its 6 Se, Fe shares a face with 1 V, edges with 6 Fe, and corners with 6 V. Through its 6 Se, V shares faces with 2 Fe, edges with 2 V, and corners with 12 Fe.", "The crystal's strongest bonds, judged by their lengths, formed layers before its relaxation, and now form a three-dimensional network. A bond that joins them, Fe–Se, has shortened from 4.17 to 2.79 Å.", "Another structure of this formula, one from the Materials Project in space group Cm, lies 18 meV per atom below the crystal. That structure has a formation energy of −0.574 eV per atom and 18.9 Å³ per atom, and is listed with 7 atoms in its primitive cell. On its own mesh of k-points, that structure's gap is 0.2 eV in r²SCAN+rVV10 (a full calculation may find another magnetic order, and a gap that differs by about 1 eV)."]}, "run_times": {"relaxation_and_ground_state": ["The learned potential PET-OMat, first guess at the structure, which DFT may not use (7 atoms): 9 s on 4 vCPUs (AMD EPYC).", "r²SCAN+rVV10 single point, 4 runs: from 15 s (7 atoms, 288 k-points, light settings) to 42 s (14 atoms, 40 k-points, spin-polarised) on 4 vCPUs (Intel Xeon), summing to 97 s.", "r²SCAN+rVV10 single point, 32 runs (spin-polarised): from 6 s (7 atoms, 240 k-points, light settings) to 57 s (28 atoms, 72 k-points, light settings) on 16 vCPUs (Intel Xeon), summing to 8.7 min.", "r²SCAN+rVV10 relaxation, 17 runs (spin-polarised): from 36 s (7 atoms, 288 k-points, 9 steps) to 3.2 min (14 atoms, 180 k-points, 19 steps) on 16 vCPUs (Intel Xeon), summing to 25 min.", "r²SCAN+rVV10 single point with band energies (14 atoms, 384 k-points, bands at 225 k-points, spin-polarised): 2.6 min on 16 vCPUs (Intel Xeon).", "Together these used 9.8 vCPU-hours."]}}